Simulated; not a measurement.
{"formula": "Au5Zn2", "space_group": "C2/c", "property": "relaxed structure and formation energy", "method": {"name": "r²SCAN", "program": "dft", "known_error": "On alloys and other crystals with few anions or none in our tests, it missed measured formation enthalpies by 0.05 eV per atom and volumes by 1.5% on average. Its competing phases and elements may have used any of our builds. Put on one zero, their energies agreed within 0.13 meV per atom in nine of ten, but about one magnetic run in fifty ended in another state."}, "notes": ["A learned potential took the relaxation's first steps, and DFT finished it. No distortion of lower symmetry was looked for, except any that an order of spins or orbitals brings, so the crystal may be unstable against one.", "The values with spin–orbit coupling rest on a further run, with no atom moved. All the others leave it out.", "The hull is built from a list of measured and predicted phases of these elements, in the same method. Most of those were relaxed by a learned potential and then loosely by DFT, which in a few left the potential's cell as it was.", "In our tests the cohesive energies of 22 transition metals missed by 0.4 eV per atom on average, and a compound carries its elements' errors in proportion.", "The states at the Fermi level are averaged over about 0.1 eV.", "A label such as Au1 counts that element's sites, in the structure's order.", "The formation energy is relative to fcc Au and hcp Zn.", "Our list of phases has no other structure of this formula, so none was compared."], "values": {"formation_energy_eV_per_atom": -0.145, "energy_above_hull_meV_per_atom": 17, "cohesive_energy_eV_per_atom": 3.01, "band_gap_eV": 0.0, "states_at_fermi_level_per_eV_per_atom": 0.23, "unenhanced_sommerfeld_coefficient_mJ_per_K2_per_mol_of_atoms": 0.55, "density_g_per_cm3": 15.93, "volume_Å3_per_atom": 16.61, "magnetic_order": "none", "formation_energy_with_spin_orbit_eV_per_atom": -0.15, "band_gap_with_spin_orbit_eV": 0.0, "states_at_fermi_level_with_spin_orbit_per_eV_per_atom": 0.24, "dimensions_of_bonding": 3, "is_polar": false, "nearest_neighbours_Å": {"Au–Zn": 2.7}, "neighbours": {"Au1": "6 Zn (2 at 2.72, 2 at 2.73 and 2 at 3.16 Å) and 6 Au (2 at 2.83, 2 at 2.87 and 2 at 2.89 Å)", "Au2": "4 Zn at 2.70 to 2.78 Å and 8 Au at 2.83 to 3.38 Å", "Au3": "3 Zn (1 at 2.71, 1 at 2.78 and 1 at 2.84 Å) and 9 Au at 2.81 to 3.04 Å [anticuboctahedron]", "Zn": "10 Au at 2.70 to 3.16 Å and 2 Zn at 3.05 and 3.21 Å [anticuboctahedron]"}, "lowest_mixture_of_other_formulas": [{"formula": "Au3Zn", "space_group": "Cmce", "share_of_atoms": 0.714, "formation_energy_eV_per_atom": -0.149, "structure_is_from": "the Materials Project"}, {"formula": "Au5Zn3", "space_group": "Ibam", "share_of_atoms": 0.286, "formation_energy_eV_per_atom": -0.192, "structure_is_from": "the Materials Project"}], "energy_above_that_mixture_meV_per_atom": 17}, "structure": {"cell": {"a": 12.861, "b": 4.922, "c": 7.365, "beta": 94.02}, "sites": [["Au", "4e", 0, 0.2343, 0.25], ["Au", "8f", 0.1229, 0.1751, 0.9486], ["Au", "8f", 0.2184, 0.3462, 0.3192], ["Zn", "8f", 0.0828, 0.3191, 0.5964]], "relaxed_in": "r²SCAN", "before_relaxation": {"source": "a calculated one from the Alexandria database", "space_group": "C2/c", "cell": {"a": 13.05, "b": 4.88, "c": 7.543, "beta": 94.18}, "sites": [["Au", "4e", 0, 0.2179, 0.25], ["Au", "8f", 0.1272, 0.1862, 0.9552], ["Au", "8f", 0.217, 0.3289, 0.3205], ["Zn", "8f", 0.08, 0.311, 0.602]]}}, "notes_on_the_results": {"notes": ["The relaxed crystal is itself among the listed phases, one from Alexandria.", "No lower state came from starting with parallel spins."]}, "run_times": {"relaxation_and_ground_state": ["The learned potential PET-MAD, first guess at the structure, which DFT may not use (14 atoms): 13 s on 4 vCPUs (AMD EPYC).", "r²SCAN single point, 3 runs (14 atoms): from 14 s (162 k-points, light settings) to 32 s (162 k-points, spin-polarised, light settings) on 4 vCPUs (Intel Xeon), summing to 64 s.", "r²SCAN single point, 2 runs (14 atoms): 9 s (400 k-points) and 12 s (162 k-points, spin-polarised, light settings) on 16 vCPUs.", "r²SCAN relaxation (14 atoms, 162 k-points, 8 steps): 18 s on 16 vCPUs (Intel Xeon Platinum 8488C).", "r²SCAN relaxation (14 atoms, 400 k-points, 5 steps): 90 s on 4 vCPUs (Intel Xeon 6975P-C).", "r²SCAN single point with band energies (14 atoms, 225 k-points, bands at 276 k-points): 32 s on 16 vCPUs (AMD EPYC).", "r²SCAN single point with density of states (14 atoms, 80 k-points, 640-point k-mesh for the density of states): 33 s on 4 vCPUs (AMD EPYC).", "r²SCAN+SOC single point with density of states (14 atoms, 80 k-points, 640-point k-mesh for the density of states): 46 s on 16 vCPUs (AMD EPYC).", "Together these used 45 vCPU-minutes."]}}